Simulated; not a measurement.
{"formula": "Ca3Al2As4", "space_group": "C2/c", "property": "refractive index and optical absorption", "method": {"name": "r²SCAN by independent particles, moved to HSE06's gap, without excitons, local fields, phonons or spin–orbit coupling", "program": "dft", "known_error": "In our tests on 54 crystals with direct gaps over 1.2 eV, it missed the refractive index measured below the gap by 3% on average, while Abbe numbers were about a quarter too high, and absorption near the edge was often only half the measured."}, "notes": ["The onsets share the error of HSE06's gap. In our tests on 150 semiconductors to which it gave 1 to 4 eV, HSE06 missed the measured gap by 0.3 eV on average, and was up to about 1 eV too narrow in ionic ones.", "The remaining notes are on the crystal's structure and ground state.", "The gap in r²SCAN is typically 20 to 30% too narrow, by our tests."], "caution": "Some of these results are doubtful; see the notes after them.", "values": {"refractive_index_at_long_wavelengths": 2.89, "electronic_permittivity": 8.37, "refractive_index_at_589_nm": 3.3, "refractive_index_at_589_nm_by_polarisation": {"at 41° from c": 3.15, "at 40° from a": 3.33, "along b": 3.4}, "birefringence_at_long_wavelengths": 0.148, "birefringence_at_589_nm": 0.246, "abbe_number": null, "onset_of_direct_absorption_at_1_per_μm_eV": 2.4, "onset_above_band_gap_eV": 0.67, "onset_of_direct_absorption_at_10_per_μm_eV": 2.74, "direct_absorption_at_589_nm_per_μm": 0.3, "efficiency_of_an_ideal_solar_cell_0.5_μm_thick_by_direct_absorption_percent": 12.7}, "structure": {"cell": {"a": 12.982, "b": 10.108, "c": 6.636, "beta": 90.79}, "sites": [["Ca", "4e", 0, 0.0988, 0.25], ["Ca", "8f", 0.1214, 0.372, 0.9758], ["Al", "8f", 0.2038, 0.1241, 0.5891], ["As", "8f", 0.1115, 0.3294, 0.4763], ["As", "8f", 0.1544, 0.088, 0.9381]], "relaxed_in": "r²SCAN", "starting_structure": "a calculated one from the Materials Project"}, "ground_state": {"method": "r²SCAN", "program": "dft", "energy_above_hull_meV_per_atom": 0, "magnetic_order": "none"}, "notes_on_the_results": {"notes": ["Every transition is moved up by 0.29 eV, which makes the least direct gap 1.73 eV, as in HSE06. That is also its band gap.", "The transition across r²SCAN's least direct gap, at Γ, is forbidden or nearly so: its Kane energy 2|p|²/m is under 0.01 eV. The first transition at that point whose mean Kane energy is 1 eV or more lies 0.65 eV higher.", "Direct absorption that is under 1 per μm, but can still matter in a thick piece, begins at the least direct gap of 1.73 eV.", "Some polarisation reaches 1 per μm at 2.36 eV, and at 2.62 eV all of them do, a spread of 0.26 eV. The first polarisation lies along b and the last at 39° from c, 90° apart.", "Up to 9 eV, the mean ε₂, smoothed, has a peak of 16 at 4.5 eV.", "Light of 589 nm lies above the direct gap, so the index there is the real part of a complex one, which we haven't tested and which can change fast with the wavelength. The mean index rises by 0.4749 from 656 to 486 nm, for an Abbe number of 4.8, which doesn't count, since the crystal absorbs at or near those wavelengths.", "Sunlight (AM1.5G) offers 21.6 mA/cm² above the band gap of 1.73 eV, of which a film 500 nm thick on a mirror, with no reflection at its front, absorbs 9.8. With only the radiative loss of a perfect absorber with that gap, a film's efficiency would be 12.7%."]}, "run_times": {"this_property": ["HSE06 single point with band energies (18 atoms, 36 k-points, bands at 1 k-point): 28 s on 32 vCPUs (AMD EPYC).", "r²SCAN single point with independent-particle optics, 2 runs (18 atoms, 48 k-points): 27 s (1 k-point for the optics, 57 empty bands) and 15 min (110 empty bands) on 4 vCPUs (AMD EPYC).", "Together these used 78 vCPU-minutes."]}}